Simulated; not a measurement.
{"material": "amorphous SiO₂/largely crystalline HfO₂ with an oxide layer of 50% Be and 50% Sn", "family": "dipole layers between amorphous silica and largely crystalline hafnia", "design": {"dopant": "Sn", "codopant": "Be", "share": 50}, "added_cations_1e14_per_cm2": {"Be": 3.63, "Sn": 3.63}, "method": "Learned potentials made this structure. NEP89 quenched the two films, and PET-MAD relaxed them, and then, with every mass set to 25 u, melted the middle of the stack at 5000 K, held it at 3200 K for 4.5 ps, cooled it to 1400 K in 9 ps and then to 100 K, and relaxed it. r²SCAN at 500 eV (PAW, Γ point, dipole correction) then relaxed it for up to 12 steps, towards 0.12 eV/Å. Atoms tagged 0 stayed where the potentials put them, and those tagged 2 moved as one body. The undoped stacks' and crystalline oxides' values were calculated beforehand in the DFT code, with the same PAW files. A threshold shift is the vacuum step of a blank, which is the same stack with a layer of HfO₂, less this stack's.", "check_against_measurements": "This method missed its check: for six elements, differences between mean shifts were 0.32 V off, where 0.25 was allowed and predicting no change gives 0.44. That supports a large change's direction, and not its size. The other quantities are unchecked. No measured shift was compared for Be. No measured shift was compared for Sn.", "limits": "There is no silicon channel, gate metal or fixed charge, and the layer was put at the interface by hand. The potentials have no explicit long-range electrostatics. PET-MAD's energies favour large dipoles more than r²SCAN's do, so it probably exaggerates differences between layers. The slab's free faces can set its gap. The melt's height is fixed by an assumed volume for each oxide, which the added thickness mostly repeats.", "note": "This is one small glass. Its step scatters from glass to glass by 0.6 to 1.2 V, depending on the layer, so only the mean of many is a prediction. A state's shares are as the DFT code divides it among the atoms, and another division would give other shares.", "zero_of_the_shifts": "The blank only adds HfO₂ to HfO₂, which should shift nothing, yet its vacuum step lies 0.26 ± 0.05 V from that of the stack with no layer, for an unknown cause. So the zero of these shifts is unsure by about that much, and those from the blank were mostly more negative than the measured ones.", "threshold_shift_of_all_cells_V": {"mean": -0.002, "standard_error": 0.074, "cells": 120, "mean_from_the_stack_with_no_layer": 0.257}, "r2SCAN": {"vacuum_step_hafnia_less_silica_eV": -2.105, "slab_gap_eV": 3.324, "highest_filled_state_shares": {"Si": 0.0, "O": 0.96, "Hf": 0.02, "Sn": 0.01, "Be": 0.0}, "lowest_empty_state_shares": {"Si": 0.02, "O": 0.55, "Hf": 0.09, "Sn": 0.32, "Be": 0.02}, "threshold_shift_V": 0.411, "largest_force_left_eV_per_angstrom": 0.118, "dopants": {"Be": {"effective_coordination_number": 3.2, "oxygen_bond_angstrom": 1.592, "share_of_its_oxygens_on_Si": 0.17, "share_of_its_oxygens_on_Hf": 0.75}, "Sn": {"effective_coordination_number": 4.99, "oxygen_bond_angstrom": 2.047, "share_of_its_oxygens_on_Si": 0.17, "share_of_its_oxygens_on_Hf": 0.78}}, "Si_O_Si_bridges": 41, "oxygens_on_one_Si": 14, "O_O_bonds": 0}, "structure_from_the_learned_potentials": {"cell_angstrom": [10.5, 10.5, 29.0], "elements": "Si O O O O O Si O O O O O Si Si O Si O O O Si O O O Si O Si Si Si O O Si Si O Si Si Si O O O Si Si O Si O O Si O O O O O Si O Si O O O O Si O Si O Si O O O O O O O O O O O O O O O Hf Hf O O O O O Hf Hf Hf Hf O O O O O O O Hf O Hf Hf O Hf O Hf Hf O O O O O Hf O O O O O O Hf O O O Hf O O Hf Hf O Hf O O Hf O Hf Hf O Hf O O O O O O Hf Hf Sn Be O Be Sn Be O Sn O O O Be O O O Sn O O O O", "tags": "11011111001111111000010010000111011000100000100000101010101000101110011111122212122121211121221121222221222111211212211212111112221221221112221111111111111111111111", "positions_angstrom": [[10.432, 2.368, 11.947], [9.821, 7.286, 14.032], [5.498, 1.942, 8.041], [5.14, 8.133, 12.232], [8.845, 2.609, 12.227], [3.534, 7.92, 10.207], [2.511, 6.782, 9.672], [1.347, 5.893, 13.053], [8.62, 5.064, 6.942], [3.021, 6.167, 8.248], [4.272, 1.364, 12.806], [7.22, 4.475, 11.404], [4.89, 8.619, 10.723], [7.314, 3.045, 12.123], [6.083, 6.98, 14.323], [10.23, 5.894, 13.279], [7.398, 7.026, 11.923], [2.45, 4.68, 6.039], [6.457, 4.384, 8.271], [3.416, 8.642, 6.503], [3.221, 0.674, 7.681], [8.217, 5.933, 9.512], [1.993, 8.897, 7.299], [6.089, 3.212, 7.219], [8.188, 5.188, 16.167], [8.752, 9.887, 7.564], [2.376, 6.126, 6.733], [6.188, 8.374, 8.054], [5.011, 3.895, 6.216], [3.901, 1.893, 10.184], [2.043, 4.804, 12.078], [4.879, 1.223, 11.31], [9.232, 0.253, 6.264], [8.104, 5.818, 11.128], [0.29, 3.676, 18.426], [0.744, 7.982, 7.825], [3.233, 3.182, 8.034], [9.786, 8.64, 7.736], [1.09, 7.533, 9.358], [7.53, 5.58, 8.058], [8.826, 3.444, 6.843], [0.48, 1.343, 7.882], [0.002, 1.269, 6.322], [3.533, 9.895, 5.472], [2.387, 5.548, 10.686], [3.462, 3.5, 6.435], [7.404, 2.807, 6.372], [4.726, 8.61, 7.436], [8.807, 0.345, 8.883], [3.287, 2.171, 5.528], [7.286, 9.25, 13.356], [3.953, 1.818, 8.583], [1.362, 3.784, 17.186], [2.821, 0.724, 6.075], [3.422, 4.267, 12.744], [9.991, 2.781, 5.915], [6.338, 1.981, 11.345], [9.069, 2.975, 8.385], [6.539, 7.843, 13.03], [6.768, 6.92, 7.636], [9.789, 1.638, 8.942], [0.836, 6.633, 6.895], [0.661, 0.656, 14.605], [7.237, 9.408, 7.39], [4.88, 10.221, 10.791], [10.41, 1.741, 10.435], [0.982, 3.592, 11.851], [3.229, 7.18, 5.822], [1.272, 0.677, 5.561], [9.577, 5.736, 11.79], [6.671, 3.16, 13.64], [6.087, 8.344, 9.661], [3.663, 5.33, 19.838], [8.744, 5.336, 19.882], [0.383, 1.473, 13.219], [10.069, 5.362, 23.478], [2.012, 5.368, 23.518], [7.58, 3.62, 21.71], [4.796, 6.765, 15.834], [0.864, 0.113, 23.098], [0.636, 5.142, 19.048], [10.106, 3.612, 21.521], [2.013, 8.862, 23.518], [6.56, 8.25, 19.447], [4.814, 5.374, 23.459], [2.616, 8.967, 17.814], [3.444, 8.867, 21.983], [7.765, 3.486, 19.296], [4.517, 3.09, 13.817], [3.877, 9.093, 19.599], [4.815, 1.874, 23.461], [3.246, 5.38, 15.968], [10.106, 7.114, 21.522], [4.855, 7.119, 21.501], [6.655, 3.264, 17.652], [3.591, 1.733, 19.666], [8.697, 5.37, 22.006], [9.262, 0.265, 17.725], [8.697, 1.87, 22.005], [0.864, 7.115, 23.1], [7.582, 7.122, 21.71], [6.105, 0.122, 23.093], [4.814, 8.872, 23.457], [3.989, 0.094, 15.16], [0.866, 3.614, 23.1], [2.326, 0.114, 21.7], [4.854, 3.617, 21.505], [9.881, 10.087, 14.752], [1.24, 7.53, 18.668], [5.875, 0.752, 14.963], [6.107, 3.621, 23.093], [8.836, 1.833, 19.955], [6.168, 2.161, 19.857], [7.254, 5.372, 23.522], [3.775, 3.325, 17.666], [2.329, 3.617, 21.703], [10.069, 8.87, 23.477], [9.973, 6.907, 19.416], [8.39, 1.795, 15.613], [2.016, 1.864, 23.517], [6.326, 0.038, 17.974], [6.107, 7.122, 23.09], [6.199, 5.055, 19.492], [2.133, 0.042, 14.45], [5.175, 6.848, 19.289], [4.768, 3.613, 19.368], [3.656, 7.108, 17.773], [3.446, 1.867, 21.986], [7.257, 1.873, 23.528], [7.578, 0.124, 21.711], [2.309, 1.857, 17.632], [7.254, 8.873, 23.523], [3.445, 5.369, 21.985], [10.007, 8.132, 15.778], [2.326, 7.117, 21.698], [8.696, 8.873, 22.004], [9.25, 8.984, 19.733], [0.228, 6.153, 16.322], [6.159, 6.626, 17.286], [4.853, 0.12, 21.504], [10.074, 1.864, 23.474], [10.105, 0.11, 21.519], [1.875, 5.858, 17.432], [10.259, 0.446, 19.451], [5.113, 0.332, 19.472], [9.562, 1.435, 16.67], [0.865, 2.312, 19.119], [3.917, 3.886, 16.215], [7.176, 3.468, 15.762], [9.672, 5.189, 15.638], [4.163, 8.671, 15.679], [7.771, 9.196, 18.175], [0.596, 1.442, 16.098], [5.318, 4.246, 15.441], [1.304, 8.636, 16.328], [7.664, 6.318, 17.097], [9.794, 4.669, 14.233], [3.46, 2.426, 15.344], [9.321, 3.347, 17.868], [7.699, 10.467, 14.857], [1.513, 10.498, 18.592], [3.534, 0.293, 17.117], [8.805, 7.302, 17.709], [8.005, 8.97, 16.141]]}, "structure_after_r2SCAN": {"cell_angstrom": [10.5, 10.5, 29.0], "elements": "Si O O O O O Si O O O O O Si Si O Si O O O Si O O O Si O Si Si Si O O Si Si O Si Si Si O O O Si Si O Si O O Si O O O O O Si O Si O O O O Si O Si O Si O O O O O O O O O O O O O O O Hf Hf O O O O O Hf Hf Hf Hf O O O O O O O Hf O Hf Hf O Hf O Hf Hf O O O O O Hf O O O O O O Hf O O O Hf O O Hf Hf O Hf O O Hf O Hf Hf O Hf O O O O O O Hf Hf Sn Be O Be Sn Be O Sn O O O Be O O O Sn O O O O", "tags": "11011111001111111000010010000111011000100000100000101010101000101110011111122212122121211121221121222221222111211212211212111112221221221112221111111111111111111111", "positions_angstrom": [[10.326, 2.383, 11.904], [9.69, 7.185, 13.991], [5.498, 1.942, 8.041], [5.073, 8.008, 12.183], [8.732, 2.67, 12.072], [3.486, 7.9, 10.178], [2.469, 6.761, 9.658], [1.274, 5.86, 13.02], [8.62, 5.064, 6.942], [3.021, 6.167, 8.248], [4.099, 1.216, 12.776], [7.049, 4.519, 11.345], [4.853, 8.558, 10.694], [7.196, 3.085, 12.044], [6.108, 6.849, 14.233], [10.162, 5.79, 13.28], [7.422, 7.072, 11.861], [2.45, 4.68, 6.039], [6.457, 4.384, 8.271], [3.416, 8.642, 6.503], [3.221, 0.674, 7.681], [8.232, 5.916, 9.502], [1.993, 8.897, 7.299], [6.089, 3.212, 7.219], [8.064, 5.18, 16.062], [8.752, 9.887, 7.564], [2.376, 6.126, 6.733], [6.188, 8.374, 8.054], [5.011, 3.895, 6.216], [3.828, 1.846, 10.177], [1.974, 4.776, 12.04], [4.771, 1.151, 11.299], [9.232, 0.253, 6.264], [8.043, 5.8, 11.103], [0.12, 3.632, 18.303], [0.744, 7.982, 7.825], [3.233, 3.182, 8.034], [9.786, 8.64, 7.736], [1.056, 7.518, 9.356], [7.53, 5.58, 8.058], [8.826, 3.444, 6.843], [0.48, 1.343, 7.882], [0.002, 1.269, 6.322], [3.533, 9.895, 5.472], [2.329, 5.521, 10.658], [3.462, 3.5, 6.435], [7.404, 2.807, 6.372], [4.726, 8.61, 7.436], [8.807, 0.345, 8.883], [3.287, 2.171, 5.528], [7.104, 9.27, 13.287], [3.953, 1.818, 8.583], [1.204, 3.758, 17.083], [2.821, 0.724, 6.075], [3.354, 4.203, 12.671], [9.991, 2.781, 5.915], [6.186, 1.984, 11.371], [9.069, 2.975, 8.385], [6.489, 7.794, 12.974], [6.768, 6.92, 7.636], [9.789, 1.638, 8.942], [0.836, 6.633, 6.895], [0.465, 0.614, 14.52], [7.237, 9.408, 7.39], [4.84, 10.16, 10.782], [10.398, 1.709, 10.429], [0.91, 3.572, 11.828], [3.229, 7.18, 5.822], [1.272, 0.677, 5.561], [9.475, 5.58, 11.815], [6.598, 3.188, 13.576], [6.074, 8.321, 9.658], [3.378, 5.316, 19.516], [8.513, 5.316, 19.654], [0.168, 1.484, 13.189], [9.832, 5.333, 23.258], [1.774, 5.339, 23.297], [7.342, 3.591, 21.489], [4.656, 6.685, 15.617], [0.626, 0.084, 22.878], [0.435, 5.08, 18.973], [9.869, 3.583, 21.301], [1.776, 8.833, 23.297], [6.306, 8.304, 19.281], [4.576, 5.345, 23.239], [2.344, 8.957, 17.729], [3.207, 8.838, 21.763], [7.576, 3.469, 19.106], [4.414, 2.998, 13.736], [3.643, 9.067, 19.465], [4.578, 1.844, 23.241], [3.052, 5.356, 15.863], [9.868, 7.085, 21.301], [4.617, 7.09, 21.281], [6.447, 3.298, 17.489], [3.385, 1.693, 19.455], [8.46, 5.341, 21.785], [9.043, 0.258, 17.558], [8.459, 1.841, 21.785], [0.627, 7.086, 22.88], [7.345, 7.093, 21.49], [5.867, 0.093, 22.873], [4.576, 8.842, 23.237], [3.82, -0.024, 14.897], [0.628, 3.585, 22.88], [2.088, 0.085, 21.479], [4.616, 3.588, 21.284], [9.682, 10.059, 14.653], [1.103, 7.483, 18.594], [5.681, 0.842, 14.872], [5.869, 3.592, 22.872], [8.612, 1.811, 19.75], [5.961, 2.123, 19.664], [7.016, 5.343, 23.302], [3.605, 3.261, 17.464], [2.091, 3.588, 21.482], [9.832, 8.841, 23.257], [9.778, 6.853, 19.203], [8.217, 1.818, 15.496], [1.778, 1.834, 23.297], [6.095, 0.02, 17.762], [5.869, 7.093, 22.87], [5.963, 5.054, 19.349], [1.924, -0.009, 14.319], [4.979, 6.843, 19.075], [4.586, 3.58, 19.144], [3.525, 7.184, 17.529], [3.208, 1.838, 21.765], [7.019, 1.844, 23.307], [7.341, 0.094, 21.491], [2.132, 1.809, 17.421], [7.016, 8.844, 23.303], [3.207, 5.34, 21.765], [9.805, 8.115, 15.684], [2.088, 7.088, 21.478], [8.459, 8.844, 21.784], [9.018, 8.951, 19.544], [0.095, 6.145, 16.376], [5.984, 6.609, 17.123], [4.615, 0.091, 21.284], [9.836, 1.835, 23.254], [9.867, 0.081, 21.298], [1.811, 5.792, 17.434], [10.043, 0.434, 19.267], [4.908, 0.301, 19.274], [9.366, 1.49, 16.56], [0.676, 2.253, 18.961], [3.693, 3.87, 16.026], [7.023, 3.502, 15.615], [9.604, 5.144, 15.661], [4.123, 8.576, 15.196], [7.555, 9.198, 18.009], [0.415, 1.413, 16.002], [5.137, 4.259, 15.298], [1.08, 8.672, 16.226], [7.484, 6.326, 16.914], [9.802, 4.579, 14.277], [3.226, 2.464, 15.179], [9.166, 3.286, 17.694], [7.498, 10.511, 14.763], [1.308, 10.487, 18.469], [3.293, 0.183, 16.856], [8.595, 7.319, 17.534], [7.774, 8.974, 16.0]]}, "run_times": ["melt and quench of 2 cells with the learned potential PET-MAD, 64 runs (164 atoms): 2,167 to 7,486 s each on 4 vCPUs (AMD EPYC, Intel Xeon).", "r²SCAN relaxation, 128 runs (164 atoms): 135 to 988 s each on 16 vCPUs (AMD EPYC, Intel Xeon).", "HSE06 single point, 4 runs (164 atoms): 730 to 1,393 s each on 16 vCPUs (AMD EPYC, Intel Xeon)."]}